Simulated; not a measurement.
{"formula": "Y2O3", "space_group": "Pnma", "property": "refractive index and optical absorption", "method": {"name": "r²SCAN by independent particles, moved to HSE06's gap, without excitons, local fields, phonons or spin–orbit coupling", "program": "dft", "known_error": "In our tests on 54 crystals with direct gaps over 1.2 eV, it missed the refractive index measured below the gap by 3% on average, while Abbe numbers were about a quarter too high, and absorption near the edge was often only half the measured."}, "notes": ["The remaining notes are on the crystal's structure and ground state.", "The gap in r²SCAN is typically 20 to 30% too narrow, by our tests."], "caution": "The crystal's structure or ground state is in some doubt; see the notes after the results.", "values": {"refractive_index_at_long_wavelengths": 2.02, "electronic_permittivity": 4.1, "refractive_index_at_589_nm": 2.06, "refractive_index_at_589_nm_by_polarisation": {"along a": 2.04, "along b": 2.09, "along c": 2.05}, "birefringence_at_long_wavelengths": 0.053, "birefringence_at_589_nm": 0.056, "abbe_number": 41, "onset_of_direct_absorption_at_1_per_μm_eV": 4.98, "onset_above_band_gap_eV": 0.7, "onset_of_direct_absorption_at_10_per_μm_eV": 5.73, "direct_absorption_at_589_nm_per_μm": 0, "efficiency_of_an_ideal_solar_cell_0.5_μm_thick_by_direct_absorption_percent": 0.0}, "measured": ["Measured on Y2O3 (Ia-3): electronic permittivity 3.64.", "Measured on Y2O3 (Ia-3): electronic permittivity 3.72 (square of refractive index).", "Measured on Y2O3 (cubic, Ia-3): refractive index 1.93 (at 589 nm).", "Measured on Y2O3 (Ia-3): refractive index 1.859 (at 4000 nm, 295 K).", "Measured on Y2O3 (Ia-3): refractive index 1.92 (average index).", "Measured on Y2O3 (Ia-3): refractive index 1.92 (at 589 nm).", "Measured on Y2O3 (Ia-3): refractive index 1.86 (at 4000 nm).", "Measured on Y2O3 (cubic, Ia-3): refractive index 1.859 (ceramic, at 4000 nm)."], "structure": {"cell": {"a": 5.975, "b": 3.315, "c": 12.926}, "sites": [["Y", "4c", 0.1823, 0.25, 0.1981], ["Y", "4c", 0.2593, 0.25, 0.9492], ["O", "4c", 0.0257, 0.25, 0.3915], ["O", "4c", 0.1286, 0.25, 0.7807], ["O", "4c", 0.3613, 0.25, 0.5631]], "relaxed_in": "r²SCAN", "starting_structure": "a calculated one from the Materials Cloud three-dimensional crystals database, as copied in the data set Massive Atomic Diversity"}, "ground_state": {"method": "r²SCAN", "program": "dft", "energy_above_hull_meV_per_atom": 101, "magnetic_order": "none"}, "notes_on_the_results": {"notes": ["Every transition is moved up by 0.98 eV, which makes the least direct gap 4.28 eV, as in HSE06. That is also its band gap.", "The transition across r²SCAN's least direct gap, at Γ, is forbidden or nearly so: its Kane energy 2|p|²/m is under 0.01 eV. The first transition at that point whose mean Kane energy is 1 eV or more lies 1.40 eV higher.", "Direct absorption that is under 1 per μm, but can still matter in a thick piece, begins at the least direct gap of 4.28 eV.", "Some polarisation reaches 1 per μm at 4.87 eV, and at 5.14 eV all of them do, a spread of 0.27 eV. By axis, it is first reached at 5.07 eV along a, 5.14 eV along b and 4.87 eV along c.", "Up to 11 eV, the mean ε₂, smoothed, has a peak of 7.2 at 10.4 eV.", "The onsets share the error of HSE06's gap. In our tests on crystals other than halides to which it gave 4 to 6 eV, HSE06 missed 14 measured band gaps by 0.4 eV on average, nearly always too narrow, and 28 edges of absorption by as much, either way.", "The remaining notes are on the crystal's structure and ground state.", "The crystal lies 101 meV per atom above another structure of this formula, a measured one (COD 1513300) in space group Ia-3."]}, "run_times": {"this_property": ["HSE06 single point with band energies (20 atoms, 24 k-points, bands at 2 k-points): 40 s on 16 vCPUs (AMD EPYC).", "r²SCAN single point with independent-particle optics, 2 runs (20 atoms, 80 k-points): 13 s (1 k-point for the optics, 71 empty bands) and 3.5 min (97 empty bands) on 4 vCPUs (AMD EPYC).", "Together these used 25 vCPU-minutes."]}}